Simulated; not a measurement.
{"formula": "La(OH)3", "space_group": "P6_3/m", "property": "lattice thermal conductivity", "of": {"temperature_K": 300}, "method": {"name": "the phonons' Boltzmann equation with three-phonon, four-phonon and isotope scattering, and wave-like tunnelling between branches, on forces from r²SCAN", "program": "The DFT code, phono3py 4.13 and FourPhonon 1.3, with our own scripts for the force constants", "known_error": "In our tests near 300 K, some in PBEsol, crystals that were too anharmonic for this method or had imaginary modes came out at 0.3 to 4 times the measured value."}, "notes": ["The crystal is taken as perfectly ordered, and any mixing of its elements on one kind of site, as in a solid solution, would usually lower the conductivity, and greatly if their masses differ widely.", "Wavevectors q are in the reciprocal axes of the conventional cell.", "The remaining notes are on the crystal's structure and ground state.", "The gap in r²SCAN is typically 20 to 30% too narrow, by our tests."], "caution": "Some of these results are doubtful; see the notes after them.", "structure": {"cell": {"a": 6.552, "c": 3.841}, "sites": [["La", "2c", "1/3", "2/3", 0.25], ["O", "6h", 0.3913, 0.082, 0.25], ["H", "6h", 0.2762, 0.1324, 0.25]], "relaxed_in": "r²SCAN", "starting_structure": "a calculated one from the Materials Project"}, "values": {"conductivity_W_per_m_K": null}, "ground_state": {"method": "r²SCAN", "program": "dft", "energy_above_hull_meV_per_atom": 0, "magnetic_order": "none"}, "notes_on_the_results": {"notes": ["The conductivity isn't settled, since at 300 K the calculated widths of its phonons are on average 95.0% of their frequencies, counting none as over 100%, and we trust this perturbation theory only up to 8%. Without four-phonon scattering, whose calculated rates are unsure once they are so high, the mean width would be 8.7%. The fitted force constants give no imaginary phonon.", "The solution itself came to 1.38 W/(m K), as a mean over directions. That and the figures below may be far off, and count as no values. In our tests, crystals that were too anharmonic mostly came out at 0.4 to 0.9 times their measured conductivities, but CuI at 4 times. The force constants were fitted to the forces in 86 randomly displaced supercells, with Born charges found by perturbation theory with r²SCAN.", "By direction, the solution came to 1.93 W/(m K) in the plane of a and b, and 0.26 along c.", "The heat capacity is 2.71 MJ/(m³ K). In displacements as large as classical thermal motion's, the cubic forces are 20% of the harmonic ones. The strongest bonds set that figure, which says little of a loosely held atom. Over all the modes, most of which carry little heat, the phonons' widths are on average 95.0% of their frequencies, and would be 8.7% without four-phonon scattering. Four-phonon collisions make 81% of the scattering of those that carry the heat.", "Half of the heat is carried by phonons below 49 cm⁻¹, and nine tenths below 154, in a spectrum that reaches 3796 and whose widest gap runs from 732 to 3788. Half is carried by free paths of over 4.5 nm, in modes that hold 0.24% of the heat capacity. Half is carried by phonons that are faster than 2.6 km/s, and half by those that live longer than 1.2 ps. These medians follow whichever modes still carry the heat, so more scattering can raise them. Those figures are of the mean over directions. In the worst one, half of the heat is carried by modes that hold 1.3% of the heat capacity, and the carriers' velocities have a median component that way of 2.3 km/s, and their lifetimes a median of 0.04 ps. In the best, those are 0.08%, 2.2 km/s and 1.2 ps.", "By frequency, in steps of 25 cm⁻¹ from zero, the shares of the heat are 17, 39, 20, 5, 5, 3, 3, 1, 2 and 1%, with 5% above 250. By branch, counted from the lowest at each wavevector, the first 6 carry 3, 44, 34, 4, 4 and 3%, and the other 36 together 8%.", "These are the 8 modes with the largest shares of the heat on this mesh of 539 wavevectors, each with its number of equivalent wavevectors, its frequency, speed and lifetime, and their joint share: branch 2 at q = (1/7, 0, 0), ×6, 19 cm⁻¹, 2.2 km/s, 4.9 ps, 16.4%; branch 3 at q = (1/7, 0, 0), ×6, 37 cm⁻¹, 4.3 km/s, 1.2 ps, 16.3%; branch 3 at q = (2/7, 0, 0), ×6, 70 cm⁻¹, 3.6 km/s, 1.2 ps, 7.6%; branch 2 at q = (1/7, 1/7, 0), ×6, 35 cm⁻¹, 2.6 km/s, 1.8 ps, 6.6%; branch 2 at q = (1/7, 2/7, 0), ×6, 49 cm⁻¹, 2.6 km/s, 1.9 ps, 6.1%; branch 2 at q = (2/7, 1/7, 0), ×6, 52 cm⁻¹, 2.6 km/s, 1.7 ps, 5.4%; branch 2 at q = (2/7, 0, 0), ×6, 35 cm⁻¹, 1.5 km/s, 3.2 ps, 3.7%; branch 2 at q = (1/7, 1/7, 1/11), ×12, 42 cm⁻¹, 2.7 km/s, 0.30 ps, 2.2%. The modes nearest Γ also stand for the longer waves that the mesh misses, so their shares, and those of the lowest frequencies, depend on the mesh. The four-phonon rates are sampled at random, so the lifetime and share of a mode that is scattered mostly that way can be far off.", "It would be 125% higher without four-phonon scattering, the same with one isotope of each element, and the same by relaxation times. Tunnelling between modes gives 94% of it, or 1.3 W/(m K), which is left out of the shares of the heat above. In grains of 100 nm, whose walls scatter every phonon, it is 1.37 W/(m K), or 99% as much. Of the heat in those grains, tunnelling aside, half is carried below 49 cm⁻¹ and nine tenths below 156, and the lowest three branches carry 80%. With the bulk crystal's tunnelling, the conductivity within such a grain is 1.93 W/(m K) along a, 1.93 along b and 0.26 along c. Tunnelling isn't calculated again for the mean values without four-phonon scattering, with one isotope of each element and in grains, but is held at 1.3 W/(m K).", "By the fitted force constants, the lowest optical mode at Γ is 110 cm⁻¹, moving the atoms mostly along c, with 96% of its kinetic energy on La; and the lowest mode of the waves that double the cell, at M, is 44 cm⁻¹, moving the atoms mostly perpendicular to c, with 73% of its kinetic energy on La and 25% on O.", "At 300 K its phonons are strongly damped. Heat then also shifts their frequencies, which is left out, and can change the value by a third or more. The widths and the four-phonon share may be too high, and the conductivity too low, since the crystal has stiff bonds, with phonons up to 3796 cm⁻¹, and where such bonds swing, as in a molecular ion, this method can overstate four-phonon scattering. Hydrogen's zero-point motion is large, and its effect on the force constants is left out. In our test, r²SCAN gave LiH 1.5 times its measured conductivity, and NaH 3 times a pressed pellet's.", "A separate calculation of its harmonic spectrum, by frozen waves, found no imaginary mode at its own wavevectors."]}, "run_times": {"this_property": ["Drawing of randomly displaced supercells: 2 s on 4 vCPUs (AMD EPYC).", "r²SCAN single point, 68 runs: from 10 s (42 atoms, 2×2×2 k-mesh) to 26 s (56 atoms, 8 k-points) on 4 vCPUs (AMD EPYC), summing to 18 min.", "r²SCAN single point, 22 runs: from 8 s (42 atoms, 18 k-points) to 15 s (70 atoms, 8 k-points) on 16 vCPUs (AMD EPYC), summing to 4.0 min.", "r²SCAN DFPT permittivity and Born charges with their ground state (14 atoms, 96 k-points, further k-points of its own for the field's response): 9 s on 16 vCPUs (AMD EPYC).", "phono3py and FourPhonon, phonon Boltzmann transport with three-phonon scattering and randomly sampled four-phonon processes, after a fit of force constants to given forces (14 atoms, 539 three-phonon q-points): 1.8 min on 16 vCPUs (AMD EPYC).", "Together these used 2.8 vCPU-hours."]}}